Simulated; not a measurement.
{"formula": "C18H18CuN8O16", "space_group": "P-1", "property": "band gap", "method": {"name": "HSE06, without phonons or spin–orbit coupling", "program": "dft", "known_error": "In our tests on nine magnetic oxides of copper, HSE06's gap was always wider than the measured one, by 1.4 eV on average."}, "notes": ["The least direct gap is taken within one spin.", "Excitations within a partly filled d shell can absorb light far below this gap.", "Coordinates of k are in the reciprocal axes of the conventional cell.", "The remaining notes are on the crystal's structure and ground state.", "r²SCAN+rVV10 can choose the wrong magnetic order, or give one to a crystal that really has none."], "caution": "The crystal's structure or ground state is in some doubt; see the notes after the results.", "structure": {"cell": {"a": 7.924, "b": 8.18, "c": 9.373, "alpha": 74.74, "beta": 91.36, "gamma": 87.44}, "sites": [["Cu", "1a", 0, 0, 0], ["C", "2i", 0.0572, 0.2825, 0.7502], ["C", "2i", 0.109, 0.1897, 0.6461], ["C", "2i", 0.1092, 0.4541, 0.7129], ["C", "2i", 0.2052, 0.524, 0.5954], ["C", "2i", 0.207, 0.2577, 0.527], ["C", "2i", 0.2536, 0.4236, 0.5023], ["C", "2i", 0.3338, 0.856, 0.9929], ["C", "2i", 0.4043, 0.3065, 0.0054], ["C", "2i", 0.4861, 0.0522, 0.2136], ["O", "2i", 0.019, 0.7742, 0.1311], ["O", "2i", 0.0553, 0.0349, 0.2546], ["O", "2i", 0.0854, 0.4318, 0.1582], ["O", "2i", 0.1409, 0.929, 0.5982], ["O", "2i", 0.1763, 0.6344, 0.8536], ["O", "2i", 0.2291, 0.9785, 0.9383], ["O", "2i", 0.3781, 0.648, 0.3489], ["O", "2i", 0.4302, 0.3969, 0.3184], ["N", "2i", 0.0624, 0.0169, 0.6648], ["N", "2i", 0.0631, 0.5598, 0.8111], ["N", "2i", 0.3597, 0.4936, 0.3814], ["N", "2i", 0.4765, 0.8357, 0.9296], ["H", "2i", 0.2442, 0.6527, 0.577], ["H", "2i", 0.2439, 0.1823, 0.4528], ["H", "2i", 0.3111, 0.7626, 0.0965], ["H", "2i", 0.2791, 0.2588, -0.0022], ["H", "2i", 0.3496, 0.0481, 0.2225], ["H", "2i", 0.3981, 0.3935, 0.0754], ["H", "2i", 0.4441, 0.3723, 0.8957], ["H", "2i", 0.459, 0.0747, 0.7769], ["H", "2i", 0.4611, 0.8997, 0.6976]], "relaxed_in": "r²SCAN+rVV10", "starting_structure": "a measured one from the Crystallography Open Database"}, "values": {"band_gap_eV": 2.98, "gap_type": "between opposite spins", "valence_top_at": "Γ", "conduction_bottom_at": "zone-boundary point k = (0.5, 0, 0)", "least_direct_gap_eV": 2.99, "least_direct_gap_at": "Γ", "sizes_of_the_largest_moments_within_atomic_spheres_μB": {"Cu": 0.76}}, "ground_state": {"method": "r²SCAN+rVV10", "program": "dft", "energy_above_hull_meV_per_atom": 515, "band_gap_eV": 1.68, "magnetic_order": "ferromagnetic", "kind_of_order_is_decided_in_this_method": false}, "notes_on_the_results": {"notes": ["The valence top is in the majority spin, and the conduction bottom in the other.", "The remaining notes are on the crystal's structure and ground state.", "Its volume ends 8% smaller than in the measured structure from which it began. The calculation leaves out thermal and zero-point expansion.", "The magnetic order is undecided, since the lowest states are too close to rank with confidence. The spins lie 7.9 Å or more apart and hardly couple, so they would be paramagnetic at all but the lowest temperatures."]}, "run_times": {"this_property": ["HSE06 single point with band energies (61 atoms, 18 k-points, bands at 7 k-points, spin-polarised): 2.1 min on 32 vCPUs (Intel Xeon)."]}}